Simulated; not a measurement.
{"formula": "Ba2Sn", "space_group": "Pnma", "property": "point defect", "of": {"defect": "interstitial Ba"}, "method": {"name": "HSE06 supercell at one k-point, with the atoms held where r²SCAN left them after a search in PBEsol, and corrected for its size", "program": "VASP 6.6.1, with our DFT code for the band gap and the permittivities, and pydefect 0.10.1 for the correction"}, "notes": ["Charges from +2 to −2 were calculated, in a supercell of 48 atoms whose images lie 13.8 Å apart. There, at one mean-value k-point, away from Γ, VASP relaxed 16 defect structures with PBEsol, and then, with r²SCAN, the best at each charge that the defect held. A relaxation stops, often at its first step in the second functional, once it is predicted to gain under 4 meV more in the first or 8 meV in the second, and that gain is counted. One that runs out of steps may have up to 50 meV left. The size correction (after Kumagai and Oba) uses a static permittivity of 23 to 30 by axis, from our DFT code's perturbation theory with r²SCAN. That functional gives this crystal a direct gap of only 0.25 eV, so the permittivity is a rough one, from a coarse k-mesh that avoids the points of high symmetry.", "Only its likeliest places were calculated, so a lower one may have been missed. Only the nearest neighbours are listed, so longer bonds may be left out.", "A shallow level's depth isn't the hybrid's own, since the model takes its mass and permittivity from the study in r²SCAN."], "caution": "Some of these results are doubtful; see the notes after them.", "values": {"host_band_gap_eV": 0.36, "stable_charges": [2, 1, 0], "transition_levels": [{"charges": "+2/+1", "above_valence_band_eV": 0.34, "below_conduction_band_eV": 0.02, "kind": "shallow donor"}, {"charges": "+1/0", "above_valence_band_eV": 0.36, "below_conduction_band_eV": 0.0, "kind": "shallow donor"}]}, "structure": {"cell": {"a": 8.816, "b": 5.672, "c": 10.656}, "sites": [["Ba", "4c", 0.0202, 0.25, 0.178], ["Ba", "4c", 0.1533, 0.25, 0.5795], ["Sn", "4c", 0.2491, 0.25, 0.8975]], "relaxed_in": "r²SCAN", "starting_structure": "a calculated one from the Materials Project"}, "ground_state": {"method": "r²SCAN", "program": "our DFT code", "energy_above_hull_meV_per_atom": 0, "magnetic_order": "none"}, "notes_on_the_results": {"notes": ["VASP then ran HSE06 on two of the defect's structures and on the perfect cell, with the atoms held. Those are the states that were stable in r²SCAN or might become so, and the hybrid hasn't tested any other charge. The valence-band top is the perfect cell's highest level, moved by r²SCAN's step from its k-point to the true top, and the gap of 0.4 eV is HSE06's by our DFT code. These values leave out spin–orbit coupling, which hardly changes the ground state's gap.", "As the Fermi level rises through the gap, the defect's charge goes from +2 to +1, then 0. (+2/+1) is shallow: no deeper state of its electron was found, and a hydrogen-like model with a calculated band mass of 0.27 free-electron masses binds it by roughly 0.021 eV. (+1/0) is shallow: no deeper state of its electron was found, and a hydrogen-like model with a calculated band mass of 0.27 free-electron masses binds it by under 0.01 eV. No negative state was found to be stable in the gap.", "Counting from the valence-band top, the study from r²SCAN's energies, in the same gap, has (+2/+1) shallow, about 0.021 eV from the conduction-band bottom by a hydrogen-like model; (+1/0) shallow, under 0.01 eV from the conduction-band bottom by a hydrogen-like model.", "At a charge of +2, it has 4 Ba at 3.24 to 3.58 Å and 4 Sn at 3.33 to 3.57 Å, and one Ba atom has moved 0.9 Å away from it.", "In HSE06 some of the charge is in a band at a charge of +1, so that state is left out.", "These further numbers aren't settled. A state at a charge of +1 isn't counted, since some of the charge is in a band. If it is counted, then by HSE06's own states, at +2 and +1, (+2/+1) lies 0.09 eV inside the conduction band. The energy of so spread an electron depends on the cell. At its one k-point, the perfect crystal's lowest empty level lies 0.38 eV above the conduction-band bottom, and the electron gains up to 0.06 eV by exchange with itself.", "The remaining notes are on the crystal's structure and ground state.", "In r²SCAN, a gap as narrow as this crystal's is often half the real one, or less."], "on_the_method": {"known_error": "This sort of defect wasn't checked systematically, but donors' levels deeper than 0.1 eV were 0.3 eV from measured ones on average, and anion vacancies' 0.5 eV."}}, "run_times": {"this_property": ["Our DFT code, r²SCAN single point, 2 runs (12 atoms): 11 s (24 k-points) and 22 s (90 k-points) on 4 vCPUs (AMD EPYC).", "Our DFT code, HSE06 single point with band energies, 2 runs (12 atoms, 45 k-points): 2.4 min (bands at 3 k-points) and 3.1 min (bands at 7 k-points) on 32 vCPUs (AMD EPYC).", "Our DFT code, r²SCAN single point with band energies (12 atoms, 54 k-points, bands at 4 k-points): 16 s on 4 vCPUs (AMD EPYC).", "Our DFT code, r²SCAN DFPT permittivity and Born charges with their ground state (12 atoms, 16 k-points): 3.3 min on 16 vCPUs (AMD EPYC).", "Our DFT code, r²SCAN DFPT Γ-point phonons with their ground state (12 atoms, 16 k-points): 5.2 min on 16 vCPUs (AMD EPYC).", "pydefect, finite-size charge corrections, 17 runs: 2 to 3 s each on 4 vCPUs, summing to 37 s.", "Its runs, timed or not, include those on the perfect crystal, and the semilocal search for the defect's structures."]}}